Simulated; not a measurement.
{"formula": "ZrCo6Ge6", "space_group": "P6/mmm", "property": "phonon spectrum", "method": {"name": "harmonic phonons by finite displacements in r²SCAN", "program": "Our DFT code for the forces and phonopy 4.13 for the interpolation, with our own scripts for the force constants and sums", "known_error": "In our tests of r²SCAN, 11 of 136 crystals with a measured structure had an imaginary mode, and in 7 crystals whose lowest mode was at 20i to 73i cm⁻¹, VASP's lay within 9 cm⁻¹ of it."}, "notes": ["The force constants are from frozen waves at 8 distinct wavevectors, on a superlattice that is at least 15 Å across.", "The electrons are smeared by 0.15 eV, which weakens any anomaly that comes from the Fermi surface.", "The zone's boundary is listed only where a wave doubles the cell.", "In a metal an imaginary mode can depend on the functional: in our test on a compound without moments, one of about 70i cm⁻¹ in r²SCAN was a real 75 in PBEsol.", "The k-points can move a metal's low modes far: in our tests a denser mesh raised one by half in one metal, and made a large imaginary one real in another.", "The dispersion's lines are in the reciprocal axes of the conventional cell, and run from Γ up to the wave that doubles the primitive cell. A point with * is interpolated, which is least sure for the lowest branches, and can make a real mode imaginary.", "A negative frequency is an imaginary one.", "The remaining notes are on the crystal's structure and ground state.", "r²SCAN puts the magnetic metals Cr, Fe and Co too low in energy beside many of their compounds, so one that has been made can seem unstable, most of all where that element is among its competing phases."], "caution": "Some of these results are doubtful; see the notes after them.", "values": {"has_imaginary_modes": true, "most_imaginary_frequency_cm-1": -63, "most_imaginary_at": "A", "highest_frequency_cm-1": 361, "optical_frequencies_at_gamma_cm-1": [-62, -35, 106, 106, 114, 114, 115, 115, 115, 141, 141, 143, 143, 154, 154, 161, 161, 176, 193, 193, 202, 202, 233, 240, 240, 246, 261, 275, 275, 280, 284, 284, 303, 306, 333, 361], "frequencies_at_zone_boundary_cm-1": {"A": [-63, -52, 63, 63, 71, 71, 113, 113, 123, 123, 123, 123, 146, 146, 148, 148, 150, 150, 159, 159, 160, 186, 200, 200, 207, 214, 214, 214, 226, 226, 279, 279, 281, 281, 292, 296, 336, 346, 354], "M": [62, 69, 94, 94, 96, 118, 123, 126, 130, 135, 141, 143, 143, 144, 150, 153, 155, 159, 161, 166, 170, 182, 187, 205, 214, 221, 229, 237, 247, 247, 263, 268, 273, 284, 294, 304, 307, 323, 342], "L": [62, 70, 93, 102, 111, 116, 121, 122, 129, 133, 133, 140, 142, 145, 147, 153, 159, 159, 167, 169, 171, 186, 202, 203, 209, 217, 220, 241, 243, 243, 254, 255, 257, 258, 303, 309, 332, 334, 339]}, "dispersion_cm-1": {"(ζ, 0, 0)": {"ζ = 0": [-62, -35, 0, 0, 0, 106, 106, 114, 114, 115, 115, 115, 141, 141, 143, 143, 154, 154, 161, 161, 176, 193, 193, 202, 202, 233, 240, 240, 245, 261, 275, 275, 280, 284, 284, 303, 306, 333, 361], "ζ = 1/4": [26, 38, 59, 82, 97, 106, 108, 113, 122, 127, 130, 138, 139, 143, 145, 145, 146, 157, 163, 165, 175, 180, 182, 203, 209, 229, 242, 244, 246, 254, 263, 275, 276, 288, 289, 299, 305, 327, 353], "ζ = 1/2": [62, 69, 94, 94, 96, 118, 123, 126, 130, 135, 141, 143, 143, 144, 150, 153, 155, 159, 161, 166, 170, 182, 187, 205, 214, 221, 229, 237, 247, 247, 263, 268, 273, 284, 294, 304, 307, 323, 342]}, "(ζ, ζ, 0)": {"ζ = 0": [-62, -35, 0, 0, 0, 106, 106, 114, 114, 115, 115, 115, 141, 141, 143, 143, 154, 154, 161, 161, 176, 193, 193, 202, 202, 233, 240, 240, 245, 261, 275, 275, 280, 284, 284, 303, 306, 333, 361], "ζ = 1/3*": [97, 109, 109, 112, 112, 119, 119, 122, 122, 123, 128, 140, 140, 140, 140, 148, 158, 160, 160, 172, 175, 199, 199, 202, 211, 211, 235, 235, 236, 242, 254, 272, 276, 276, 306, 311, 311, 326, 326], "ζ = 1/2": [62, 69, 94, 94, 96, 118, 123, 126, 130, 135, 141, 143, 143, 144, 150, 153, 155, 159, 161, 166, 170, 182, 187, 205, 214, 221, 229, 237, 247, 247, 263, 268, 273, 284, 294, 304, 307, 323, 342]}, "(0, 0, ζ)": {"ζ = 0": [-62, -35, 0, 0, 0, 106, 106, 114, 114, 115, 115, 115, 141, 141, 143, 143, 154, 154, 161, 161, 176, 193, 193, 202, 202, 233, 240, 240, 245, 261, 275, 275, 280, 284, 284, 303, 306, 333, 361], "ζ = 1/4*": [-63, -43, 35, 35, 75, 92, 92, 113, 113, 120, 120, 129, 132, 132, 144, 144, 153, 153, 160, 160, 187, 201, 201, 203, 203, 204, 233, 235, 235, 235, 276, 276, 280, 283, 283, 303, 326, 339, 359], "ζ = 3/8*": [-63, -49, 52, 52, 81, 81, 112, 113, 113, 122, 122, 125, 125, 145, 147, 147, 151, 151, 159, 159, 178, 197, 201, 201, 204, 210, 210, 224, 230, 230, 278, 278, 282, 282, 287, 299, 334, 343, 356], "ζ = 1/2": [-63, -52, 63, 63, 71, 71, 113, 113, 123, 123, 123, 123, 146, 146, 148, 148, 150, 150, 159, 159, 160, 186, 200, 200, 207, 214, 214, 214, 226, 226, 279, 279, 281, 281, 292, 296, 336, 346, 354]}}, "density_of_states": {"bin_width_cm-1": 20, "percent_of_modes": [0, 1, 1, 2, 5, 9, 15, 12, 9, 4, 7, 6, 7, 6, 4, 4, 5, 2, 0], "percent_imaginary": 0.6}, "mean_frequency_cm-1": null, "zero_point_energy_meV_per_atom": null, "vibrational_entropy_J_per_K_mol_atoms": null, "isochoric_heat_capacity_J_per_K_mol_atoms": null}, "structure": {"cell": {"a": 5.021, "c": 7.684}, "sites": [["Zr", "1a", 0, 0, 0], ["Co", "6i", 0.5, 0, 0.2504], ["Ge", "2c", "1/3", "2/3", 0], ["Ge", "2d", "1/3", "2/3", 0.5], ["Ge", "2e", 0, 0, 0.3404]], "relaxed_in": "r²SCAN", "starting_structure": "a measured one from the Crystallography Open Database"}, "ground_state": {"method": "r²SCAN", "program": "our DFT code", "energy_above_hull_meV_per_atom": 60, "magnetic_order": "none"}, "notes_on_the_results": {"notes": ["The imaginary modes weren't calculated again with more k-points, although too few can make one where the bands are steep.", "There are imaginary modes at 2 of the 8 wavevectors that were calculated. The lowest calculated mode is 63i cm⁻¹ at A. It has 100% of its kinetic energy on Co, and moves the atoms mostly perpendicular to c. Co moves furthest. So the crystal, as calculated, would distort at 0 K, unless zero-point motion prevents it. Heat can make such a structure stable, which harmonic phonons can't show.", "The sums over the modes don't count as values, since they need every mode to be real. With every imaginary mode, which is 0.6% of all, taken as a real one of the same size, the sums over the zone give a mean frequency of 187 cm⁻¹, a zero-point energy of 34.7 meV per atom, and at 298 K an entropy of 30.9 and a heat capacity of 23.1 J/(K·mol of atoms)."]}, "run_times": {"this_property": ["Our DFT code, r²SCAN single point, 53 runs: from 19 s (13 atoms, 1,152 k-points) to 18 min (52 atoms, 288 k-points) on 16 vCPUs, summing to 6.1 h.", "phonopy, phonon spectrum and thermal properties from given force constants (13 atoms): 2 s on 4 vCPUs (AMD EPYC).", "phonopy, phonon density of states from given force constants (13 atoms): 2 s on 4 vCPUs (AMD EPYC).", "phonopy, phonon dispersion from given force constants (13 atoms): 1 s on 4 vCPUs (AMD EPYC).", "Together these used 98 vCPU-hours."]}}